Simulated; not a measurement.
{"formula": "Na2TlInSe4", "space_group": "I-4", "property": "orbital make-up of the electronic states", "method": {"name": "r²SCAN+rVV10, with Löwdin's projections of the states", "program": "our DFT code", "known_error": "In our tests on 61 crystals, our DFT code and VASP agreed within 0.05 eV on a centre and 1 point on a share nine times in ten, but another choice of orbitals often changes a share by 10 to 60% of itself, and typically moves a centre by 0.1 eV, or by 0.3 for an early metal's d and 0.7 for a metal's p."}, "notes": ["Our DFT code projects the states on free atoms' orbitals, made orthogonal by Löwdin's method, and our own script averages over energy, so counts and shares are approximate.", "A shell's centre is the mean energy of the middle 80% of its filled states, over all its element's atoms, and its marks are the means around their 10% and 90% points. Its count includes its share of the bonds, so a formally empty shell has one too.", "Energies are from the valence-band top, and states are counted down to −17 eV. A shell may have gaps between its marks, so its centre is a mean and needn't be a level. Weight in a distant band can pull a mark far out, and the centre too.", "The shares of the highest filled and the lowest empty state are means over any states that are degenerate with them. Those within 0.3 eV can differ, since a flatter band nearby can outweigh that state.", "The rest of the states lies in shells that aren't named, such as most elements' outer s, or in no orbital, as between the atoms. At the lowest empty state it is so large that the named shells are a poor description. Most metals' empty p shells aren't projected on, so their neighbours' counts and shares take in part of that weight.", "These states are calculated without spin–orbit coupling, which would split In 5p, Se 4p and Tl 6p.", "The remaining notes are on the crystal's structure and ground state.", "The gap in r²SCAN+rVV10 is typically 20 to 30% too narrow, by our tests."], "structure": {"cell": {"a": 6.863, "c": 10.214}, "sites": [["Na", "2a", 0, 0, 0], ["Na", "2c", 0, 0.5, 0.25], ["Tl", "2b", 0, 0, 0.5], ["In", "2d", 0, 0.5, 0.75], ["Se", "8g", 0.2204, 0.2547, 0.6281]], "relaxed_in": "r²SCAN+rVV10", "starting_structure": "a calculated one from the Alexandria database"}, "values": {"filled_shells": {"Tl 6s": {"electrons_per_atom": 1.2, "centre_eV": -6.11, "lower_mark_eV": -11.2, "upper_mark_eV": -4.7}, "Tl 6p": {"electrons_per_atom": 1.5, "centre_eV": null, "lower_mark_eV": null, "upper_mark_eV": -1.2}, "In 5s": {"electrons_per_atom": 1.0, "centre_eV": -5.65, "lower_mark_eV": -12.3, "upper_mark_eV": -4.2}, "In 5p": {"electrons_per_atom": 1.6, "centre_eV": null, "lower_mark_eV": null, "upper_mark_eV": -1.4}, "Se 4p": {"electrons_per_atom": 4.7, "centre_eV": -1.51, "lower_mark_eV": -4.0, "upper_mark_eV": -0.5}}, "shares_within_0.3_eV_of_the_valence_band_top_percent": {"Se 4p": 96, "Tl 6p": 1, "the rest": 3}, "shares_within_0.3_eV_of_the_conduction_band_bottom_percent": {"Se 4p": 40, "Tl 6s": 18, "In 5s": 6, "the rest": 37}, "shares_of_the_highest_filled_state_percent": {"Se 4p": 98, "the rest": 2}, "shares_of_the_lowest_empty_state_percent": {"Se 4p": 32, "Tl 6s": 16, "In 5s": 6, "the rest": 46}}, "ground_state": {"method": "r²SCAN+rVV10", "program": "our DFT code", "energy_above_hull_meV_per_atom": 37, "magnetic_order": "none"}, "notes_on_the_results": {"notes": ["Part of Tl 6p lies far down, among the s bands, which pull its lower mark down to −12.3 eV, and can pull its centre too, which comes out at −4.36 eV, so neither is given as a value.", "Part of In 5p lies far down, among the s bands, which pull its lower mark down to −12.2 eV, and can pull its centre too, which comes out at −4.68 eV, so neither is given as a value."]}, "run_times": {"this_property": ["Our DFT code, r²SCAN+rVV10 single point with density of states (8 atoms, 5×5×5 k-mesh, 11×11×11 k-mesh for the density of states): 36 s on 16 vCPUs (Intel Xeon)."]}}